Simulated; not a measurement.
{"formula": "La2PdPtSn4", "space_group": "Amm2", "property": "Mössbauer parameters", "of": {"nucleus": "119Sn"}, "method": {"name": "r²SCAN", "program": "dft", "known_error": "In our tests its isomer shifts missed 27 measured ones by 0.12 mm/s on average, and its splittings were typically a quarter off, and too large for tin(II)."}, "notes": ["The parameters are for atoms at rest. Velocities are for the γ ray of 23.87 keV. The splitting has the sign of eQVzz, for the excited level's tabulated quadrupole moment Q of −132 mb (Stone, IAEA, INDC(NDS)-0833, 2021). A site's number counts its element's sites in the structure's order.", "The isomer shift is against CaSnO₃ or SnO₂, from the density at the nucleus by a straight line that is fitted to the measured shifts of 27 sites. How well it ranks similar crystals hasn't been tested.", "Spin–orbit coupling is left out, which can move the gradients at and beside Pt and Sn. In our tests it moved some heavy elements' by next to nothing, and Bi's in Bi₂Se₃ by over half."], "structure": {"cell": {"a": 4.66, "b": 4.559, "c": 19.114}, "sites": [["La", "2a", 0, 0, 0], ["La", "2b", 0.5, 0, 0.2173], ["Pd", "2a", 0, 0, 0.7865], ["Pt", "2b", 0.5, 0, 0.4315], ["Sn", "2a", 0, 0, 0.3596], ["Sn", "2a", 0, 0, 0.6506], ["Sn", "2b", 0.5, 0, 0.5675], ["Sn", "2b", 0.5, 0, 0.8569]], "relaxed_in": "r²SCAN", "starting_structure": "a calculated one from the Open Quantum Materials Database"}, "values": {"sites": {"Sn1": {"isomer_shift_mm_per_s": 1.7, "quadrupole_splitting_mm_per_s": 1.15, "Vzz_1e21_V_per_m2": -13.9, "asymmetry": 0.06, "Vzz_axis": "along c"}, "Sn2": {"isomer_shift_mm_per_s": 1.9, "quadrupole_splitting_mm_per_s": -0.97, "Vzz_1e21_V_per_m2": 11.6, "asymmetry": 0.05, "Vzz_axis": "along a"}, "Sn3": {"isomer_shift_mm_per_s": 1.84, "quadrupole_splitting_mm_per_s": -0.87, "Vzz_1e21_V_per_m2": 10.5, "asymmetry": 0.02, "Vzz_axis": "along a"}, "Sn4": {"isomer_shift_mm_per_s": 1.7, "quadrupole_splitting_mm_per_s": 1.16, "Vzz_1e21_V_per_m2": -13.9, "asymmetry": 0.24, "Vzz_axis": "along c"}}, "mean_isomer_shift_mm_per_s": 1.79}, "ground_state": {"method": "r²SCAN", "program": "dft", "energy_above_hull_meV_per_atom": 8, "magnetic_order": "none"}, "notes_on_the_results": {"notes": ["By Löwdin's projections, Sn1's valence shell holds 1.37 s and 2.79 p electrons, of which the p orbital along the axis of Vzz holds 1.07 electrons, and the two across it 0.86 each on average; Sn2's valence shell holds 1.37 s and 2.91 p electrons, of which the p orbital along the axis of Vzz holds 0.84 electrons, and the two across it 1.04 each on average; Sn4's valence shell holds 1.37 s and 2.79 p electrons, of which the p orbital along the axis of Vzz holds 1.07 electrons, and the two across it 0.86 each on average. These counts move charge from anions to cations, so they compare only between sites with like neighbours, and to about 0.03 electron. In our tests such counts followed large changes of a gradient, but not always those of about 10%. In a few test crystals an s electron was worth about +3.6 mm/s of shift, and a p electron −0.4."]}, "run_times": {"this_property": ["r²SCAN single point with electric field gradients, 2 runs (8 atoms): 21 s (1,080 k-points) and 32 s (1,944 k-points) on 16 vCPUs (AMD EPYC).", "r²SCAN single point (8 atoms, 540 k-points): 1.9 min on 4 vCPUs (Intel Xeon).", "Together these used 22 vCPU-minutes."]}}